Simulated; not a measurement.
{"formula": "Er2SiO4S", "space_group": "Cmce", "property": "band gap", "method": {"name": "HSE06, without phonons or spin–orbit coupling", "program": "our DFT code", "known_error": "In our tests on six semiconductors with 4f electrons in the core, HSE06's gap was narrower than the measured one, mostly an edge of absorption, by 0.35 eV on average and by up to 0.6."}, "notes": ["Real 4f levels can lie within the gap, and absorb light below it.", "Coordinates of k are in the reciprocal axes of the conventional cell.", "The remaining notes are on the crystal's structure and ground state.", "Er is calculated as trivalent, with its 4f electrons held in the core, so their moment and levels are left out. Its PAW file is pslibrary's, regenerated with an added f projector that was set by agreement with VASP."], "values": {"band_gap_eV": 3.85, "gap_type": "indirect", "valence_top_at": "zone-boundary point k = (0, 1, 0)", "conduction_bottom_at": "Γ", "least_direct_gap_eV": 3.88, "least_direct_gap_at": "Γ"}, "structure": {"cell": {"a": 10.639, "b": 12.254, "c": 6.8}, "sites": [["Er", "8e", 0.25, 0.0604, 0.25], ["Er", "8f", 0, 0.1727, 0.5222], ["Si", "8e", 0.25, 0.3138, 0.25], ["O", "16g", 0.1268, 0.2359, 0.2632], ["O", "16g", 0.225, 0.1063, 0.5638], ["S", "8f", 0, 0.0083, 0.2462]], "relaxed_in": "r²SCAN", "starting_structure": "a calculated one from the Materials Project"}, "ground_state": {"method": "r²SCAN", "program": "our DFT code", "energy_above_hull_meV_per_atom": 3, "band_gap_eV": 3.2, "magnetic_order_without_4f_moments": "none"}, "run_times": {"this_property": ["Our DFT code, HSE06 single point with band energies (32 atoms, 3×3×3 k-mesh, bands at 4 k-points): 5.8 min on 16 vCPUs (AMD EPYC)."]}}